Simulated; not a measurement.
{"formula": "Ti5Zn", "space_group": "Cmmm", "property": "relaxed structure and formation energy", "method": {"name": "r²SCAN", "program": "dft", "known_error": "On alloys and other crystals with few anions or none in our tests, it missed measured formation enthalpies by 0.05 eV per atom and volumes by 1.5% on average. Its competing phases and elements may have used any of our builds. Put on one zero, their energies agreed within 0.13 meV per atom in nine of ten, but about one magnetic run in fifty ended in another state."}, "notes": ["A learned potential took the relaxation's first steps, and DFT finished it. No distortion of lower symmetry was looked for, except any that an order of spins or orbitals brings, so the crystal may be unstable against one.", "The hull is built from a list of measured and predicted phases of these elements, in the same method. Most of those were relaxed by a learned potential and then loosely by DFT, which in a few left the potential's cell as it was.", "In our tests the cohesive energies of 22 transition metals missed by 0.4 eV per atom on average, and a compound carries its elements' errors in proportion.", "The states at the Fermi level are averaged over about 0.1 eV.", "A label such as Ti1 counts that element's sites, in the structure's order.", "The formation energy is relative to ω-Ti (lower in r²SCAN than its usual form) and hcp Zn.", "r²SCAN can give a metal moments that are too large, or that the real one lacks, and can choose the wrong order."], "structure": {"cell": {"a": 4.077, "b": 11.905, "c": 4.14}, "sites": [["Ti", "2a", 0, 0, 0], ["Ti", "4i", 0, 0.3302, 0], ["Ti", "4j", 0, 0.1673, 0.5], ["Zn", "2c", 0.5, 0, 0.5]], "relaxed_in": "r²SCAN", "before_relaxation": {"source": "a calculated one from the Alexandria database", "space_group": "Cmmm", "cell": {"a": 4.06, "b": 12.138, "c": 4.049}, "sites": [["Ti", "2a", 0, 0, 0], ["Ti", "4i", 0, 0.3326, 0], ["Ti", "4j", 0, 0.1657, 0.5], ["Zn", "2c", 0.5, 0, 0.5]]}}, "values": {"formation_energy_eV_per_atom": -0.067, "energy_above_hull_meV_per_atom": 23, "cohesive_energy_eV_per_atom": 4.22, "band_gap_eV": 0.0, "states_at_fermi_level_per_eV_per_atom": 0.62, "unenhanced_sommerfeld_coefficient_mJ_per_K2_per_mol_of_atoms": 1.45, "density_g_per_cm3": 5.04, "volume_Å3_per_atom": 16.74, "magnetic_order": "antiferromagnetic", "kind_of_order_is_decided_in_this_method": true, "net_moment_μB_per_formula_unit": 0.0, "dimensions_of_bonding": 3, "is_polar": false, "nearest_neighbours_Å": {"Ti–Ti": 2.79, "Ti–Zn": 2.85}, "neighbours": {"Ti1": "8 Ti at 2.87 Å and 4 Zn at 2.91 Å [cuboctahedron]", "Ti2": "10 Ti at 2.79 to 2.91 Å and 2 Zn at 2.89 Å [cuboctahedron]", "Ti3": "10 Ti at 2.83 to 2.91 Å and 2 Zn at 2.85 Å [cuboctahedron]", "Zn": "12 Ti (4 at 2.85, 4 at 2.89 and 4 at 2.91 Å) [cuboctahedron]"}, "lowest_mixture_of_other_formulas": [{"formula": "Ti2Zn", "space_group": "I4/mmm", "share_of_atoms": 0.5, "formation_energy_eV_per_atom": -0.18, "structure_is_from": "the Materials Project"}, {"formula": "Ti", "share_of_atoms": 0.5}], "energy_above_that_mixture_meV_per_atom": 23}, "notes_on_the_results": {"notes": ["Another structure of this formula, one from OQMD in space group P-62m, lies 34 meV per atom above the crystal."]}, "run_times": {"relaxation_and_ground_state": ["The learned potential PET-MAD, first guess at the structure, which DFT may not use (6 atoms): 13 s on 4 vCPUs (Intel Xeon).", "r²SCAN single point, 7 runs: from 4 s (6 atoms, 288 k-points, light settings) to 17 s (6 atoms, 864 k-points, spin-polarised) on 4 vCPUs (AMD EPYC), summing to 75 s.", "r²SCAN single point, 3 runs (12 atoms, spin-polarised): from 9 s (144 k-points, light settings) to 17 s (432 k-points) on 16 vCPUs (AMD EPYC), summing to 35 s.", "r²SCAN relaxation, 2 runs (spin-polarised): 15 s (6 atoms, 400 k-points, 7 steps) and 29 s (12 atoms, 288 k-points, 5 steps) on 16 vCPUs (AMD EPYC).", "r²SCAN single point with band energies (12 atoms, 432 k-points, bands at 193 k-points, spin-polarised): 29 s on 16 vCPUs (AMD EPYC).", "Together these used 35 vCPU-minutes."]}}